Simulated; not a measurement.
{"formula": "LiRuF6", "space_group": "R-3", "property": "electric field gradients and quadrupole couplings", "method": {"name": "r²SCAN", "program": "dft", "known_error": "In our tests on 74 crystals, none a known magnet or with a U, 83 quadrupole couplings lay typically 10% from the measured ones, but small ones can be far off, and in four salts with nearly degenerate d orbitals Fe's Mössbauer splittings were mostly 1.6 to 3 times too large."}, "notes": ["The gradients are for atoms at rest. Vzz is the tensor's principal value of largest size. A coupling is the size of eQVzz/h, for the isotope's tabulated quadrupole moment Q (Stone, IAEA, INDC(NDS)-0833, 2021).", "The gradients are those of the magnetic state, whose order, uneven filling of the orbitals or slight distortion can give a site a gradient or an asymmetry that the structure's symmetry forbids. Where it makes a site's atoms differ, the largest is given. An NQR line leaves out the hyperfine field of that order, which would split it.", "The remaining notes are on the crystal's structure and ground state.", "r²SCAN can choose the wrong magnetic order, or give one to a crystal that really has none."], "caution": "The crystal's structure or ground state is in some doubt; see the notes after the results.", "values": {"sites": {"Li": {"Vzz_1e21_V_per_m2": -0.016, "asymmetry": 0.0, "Vzz_axis": "along c", "isotope": "7Li", "quadrupole_coupling_size_MHz": 0.016, "highest_NQR_line_MHz": 0.008}, "Ru": {"Vzz_1e21_V_per_m2": -0.4, "asymmetry": 0.11, "isotope": "101Ru", "quadrupole_coupling_size_MHz": 4.4, "highest_NQR_line_MHz": 1.32}, "F": {"Vzz_1e21_V_per_m2": 14.4, "asymmetry": 0.05}}}, "structure": {"cell": {"a": 5.026, "c": 13.505}, "sites": [["Li", "3a", 0, 0, 0], ["Ru", "3b", 0, 0, 0.5], ["F", "18f", 0.0141, 0.3831, 0.2467]], "relaxed_in": "r²SCAN", "starting_structure": "a calculated one from the Materials Project"}, "ground_state": {"method": "r²SCAN", "program": "dft", "energy_above_hull_meV_per_atom": 0, "magnetic_order": "antiferromagnetic"}, "notes_on_the_results": {"notes": ["The remaining notes are on the crystal's structure and ground state.", "Without a U, the gap in r²SCAN of a compound with moments on an open d shell can be several times too narrow.", "The ground state leaves out spin–orbit coupling, which is strong on Ru, and can change or remove the moments, and with them the order and any gap."]}, "run_times": {"this_property": ["r²SCAN single point with electric field gradients (16 atoms, 216 k-points, spin-polarised): 14 s on 16 vCPUs (AMD EPYC)."]}}